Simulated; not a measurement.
{"formula": "Ti2NiCu", "space_group": "P4/mmm", "property": "plasma frequency and Fermi velocity", "method": {"name": "r²SCAN", "program": "The DFT code and BoltzTraP2 26.3.1", "known_error": "In our tests on 28 metals, its plasma frequencies missed the measured ones by 13% in the median and were mostly too high, most of all in the magnets Fe and FeSn, at 1.7 and 2.6 times the measured."}, "notes": ["BoltzTraP2 interpolated the bands from 1156 irreducible k-points. The sums over the Fermi surface are at 300 K, without spin–orbit coupling. The plasma frequency is Drude's, unscreened. All electrons are taken to have one mean free path λ, which isn't calculated. Correlations that make electrons heavier are left out.", "These are the figures of the magnetic order that is given, and can change much with that order.", "The remaining notes are on the crystal's structure and ground state.", "r²SCAN can give a metal moments that are too large, or that the real one lacks, and can choose the wrong order."], "caution": "The crystal's structure or ground state is in some doubt; see the notes after the results.", "structure": {"cell": {"a": 2.967, "c": 6.298}, "sites": [["Ti", "2g", 0, 0, 0.2426], ["Ni", "1c", 0.5, 0.5, 0], ["Cu", "1d", 0.5, 0.5, 0.5]], "relaxed_in": "r²SCAN", "starting_structure": "a calculated one from the Materials Project"}, "values": {"plasma_frequency_eV": 3.69, "rms_fermi_velocity_1e5_m_per_s": 2.82, "resistivity_times_mean_free_path_1e-16_ohm_m2": 11.4, "lowest_plasma_frequency_eV": 2.96, "highest_plasma_frequency_eV": 4.01, "resistivity_times_mean_free_path_along_best_axis_1e-16_ohm_m2": 9.75, "resistivity_times_mean_free_path_along_worst_axis_1e-16_ohm_m2": 17.2}, "ground_state": {"method": "r²SCAN", "program": "dft", "energy_above_hull_meV_per_atom": 76, "magnetic_order": "antiferromagnetic", "kind_of_order_is_decided_in_this_method": false}, "notes_on_the_results": {"notes": ["The plasma frequency is 4.01 eV in the ab plane and 2.96 along c, with a root mean square of 3.69. On their own k-mesh, these sums have 0.91 states per eV and atom at the Fermi level.", "The resistivity times λ is 9.75 × 10⁻¹⁶ Ω m² in the ab plane and 17.2 along c, with a harmonic mean of 11.4.", "The remaining notes are on the crystal's structure and ground state.", "Another structure of this formula, one from the Materials Project in space group Pmm2, lies 25 meV per atom below the crystal.", "The magnetic order is undecided, since the lowest states are too close to rank with confidence."]}, "run_times": {"this_property": ["r²SCAN single point with band energies, 8 runs (8 atoms, 1,936 k-points, spin-polarised): from 13 s (bands at 198 k-points) to 60 s (bands at 84 k-points) on 16 vCPUs, summing to 4.0 min.", "BoltzTraP2, band interpolation and Boltzmann transport, 4 runs (8 atoms, 16 bands): from 6 s (84 irreducible k-points) to 15 s (1,156 irreducible k-points) on 4 vCPUs (Intel Xeon), summing to 37 s.", "Together these used 67 vCPU-minutes."]}}